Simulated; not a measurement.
{"material": "amorphous SiO₂/largely crystalline HfO₂ with an oxide layer of 50% Ca and 50% La", "family": "dipole layers between amorphous silica and largely crystalline hafnia", "design": {"dopant": "Ca", "codopant": "La", "share": 50}, "added_cations_1e14_per_cm2": {"Ca": 3.63, "La": 3.63}, "method": "Learned potentials made this structure. NEP89 quenched the two films, and PET-MAD relaxed them, and then, with every mass set to 25 u, melted the middle of the stack at 5000 K, held it at 3200 K for 4.5 ps, cooled it to 1400 K in 9 ps and then to 100 K, and relaxed it. r²SCAN at 500 eV (PAW, Γ point, dipole correction) then relaxed it for up to 12 steps, towards 0.12 eV/Å. Atoms tagged 0 stayed where the potentials put them, and those tagged 2 moved as one body. The undoped stacks' and crystalline oxides' values were calculated beforehand in the DFT code, with the same PAW files. A threshold shift is the vacuum step of a blank, which is the same stack with a layer of HfO₂, less this stack's.", "check_against_measurements": "This method missed its check: for six elements, differences between mean shifts were 0.32 V off, where 0.25 was allowed and predicting no change gives 0.44. That supports a large change's direction, and not its size. The other quantities are unchecked. No measured shift was compared for Ca.", "limits": "There is no silicon channel, gate metal or fixed charge, and the layer was put at the interface by hand. The potentials have no explicit long-range electrostatics. PET-MAD's energies favour large dipoles more than r²SCAN's do, so it probably exaggerates differences between layers. The slab's free faces can set its gap. The melt's height is fixed by an assumed volume for each oxide, which the added thickness mostly repeats.", "note": "This is one small glass. Its step scatters from glass to glass by 0.6 to 1.2 V, depending on the layer, so only the mean of many is a prediction. A state's shares are as the DFT code divides it among the atoms, and another division would give other shares.", "zero_of_the_shifts": "The blank only adds HfO₂ to HfO₂, which should shift nothing, yet its vacuum step lies 0.26 ± 0.05 V from that of the stack with no layer, for an unknown cause. So the zero of these shifts is unsure by about that much, and those from the blank were mostly more negative than the measured ones.", "threshold_shift_of_all_cells_V": {"mean": -0.722, "standard_error": 0.076, "cells": 127, "mean_from_the_stack_with_no_layer": -0.454}, "r2SCAN": {"vacuum_step_hafnia_less_silica_eV": -0.902, "slab_gap_eV": 4.153, "highest_filled_state_shares": {"O": 0.94, "Si": 0.04, "Hf": 0.0, "Ca": 0.02, "La": 0.0}, "lowest_empty_state_shares": {"O": 0.56, "Si": 0.05, "Hf": 0.04, "Ca": 0.09, "La": 0.26}, "threshold_shift_V": -0.618, "largest_force_left_eV_per_angstrom": 0.101, "dopants": {"Ca": {"effective_coordination_number": 3.95, "oxygen_bond_angstrom": 2.284, "share_of_its_oxygens_on_Si": 0.69, "share_of_its_oxygens_on_Hf": 0.38}, "La": {"effective_coordination_number": 4.93, "oxygen_bond_angstrom": 2.385, "share_of_its_oxygens_on_Si": 0.56, "share_of_its_oxygens_on_Hf": 0.5}}, "Si_O_Si_bridges": 41, "oxygens_on_one_Si": 14, "O_O_bonds": 0}, "structure_from_the_learned_potentials": {"cell_angstrom": [10.5, 10.5, 29.0], "elements": "O Si O Si O O O Si O O Si Si O O Si Si O Si O Si O O O O O O Si O O Si Si O Si O O O O O O O O O Si O Si Si Si Si O O O O O O O O Si Si O O O O Si Si O O Si O O O O Si O O Hf O Hf O O O O O O O Hf Hf O Hf O O O O O O O O O O O Hf O Hf O O O Hf Hf O Hf O Hf O O O O Hf O O O O O Hf Hf Hf O Hf O Hf O O O O O Hf Hf O Hf Hf Hf O Hf O Hf O O O O O Ca O Ca O O O La La O La O La Ca Ca", "tags": "100110101110011100010110001110011100100000011001011110001000101100111110121121111111111222122111222222212111222122212121222111112221211222211122111111111111111111", "positions_angstrom": [[6.178, 4.336, 15.083], [8.084, 5.656, 6.535], [2.458, 1.23, 7.731], [4.158, 1.319, 13.047], [4.198, 6.299, 9.882], [4.621, 7.228, 5.44], [2.515, 3.11, 9.777], [8.967, 0.831, 7.119], [3.396, 5.008, 11.853], [6.249, 8.746, 10.907], [1.885, 2.183, 10.978], [7.81, 8.662, 6.736], [7.625, 8.585, 8.369], [8.487, 6.281, 10.811], [3.218, 6.494, 11.251], [6.759, 9.41, 9.491], [8.011, 5.58, 8.163], [2.859, 3.557, 5.702], [8.404, 7.239, 6.208], [10.325, 9.929, 16.335], [5.014, 1.647, 7.177], [3.086, 1.888, 11.974], [9.003, 4.277, 12.512], [6.356, 9.006, 6.104], [0.539, 3.223, 7.899], [4.599, 8.04, 7.903], [6.237, 9.574, 12.347], [9.472, 4.115, 9.923], [3.346, 6.402, 15.009], [5.016, 5.669, 5.854], [3.93, 6.607, 8.329], [7.682, 0.128, 10.023], [1.237, 7.374, 9.172], [6.464, 4.815, 11.678], [9.648, 1.973, 6.17], [4.716, 5.544, 7.432], [1.353, 0.897, 10.159], [10.43, 6.488, 8.887], [6.643, 5.344, 5.77], [5.637, 10.237, 8.693], [2.336, 6.854, 8.087], [2.965, 3.714, 7.313], [6.07, 1.26, 8.324], [5.891, 8.796, 13.7], [7.861, 5.486, 12.155], [10.417, 3.417, 6.381], [4.815, 8.59, 6.374], [8.597, 0.325, 11.307], [9.85, 0.458, 8.414], [9.942, 9.99, 10.938], [6.954, 1.708, 15.094], [4.844, 2.635, 13.744], [3.792, 7.516, 12.341], [3.967, 4.629, 5.107], [7.546, 1.38, 7.677], [0.984, 8.976, 8.979], [5.759, 2.788, 15.17], [3.644, 0.997, 6.589], [3.87, 9.921, 6.159], [9.304, 4.615, 6.15], [5.191, 0.345, 12.265], [1.226, 3.705, 5.398], [9.094, 5.654, 9.424], [9.625, 3.335, 11.337], [8.76, 9.914, 6.331], [3.258, 1.998, 5.342], [0.285, 10.313, 9.566], [8.724, 4.045, 16.395], [5.88, 2.274, 9.523], [10.458, 0.788, 15.492], [8.891, 1.898, 11.528], [2.073, 2.758, 8.266], [1.207, 9.018, 16.267], [3.246, 9.062, 22.071], [8.527, 3.705, 18.337], [8.467, 7.671, 20.186], [1.494, 7.948, 22.357], [3.123, 2.343, 18.375], [5.017, 10.396, 19.851], [1.55, 5.157, 20.091], [4.734, 2.64, 16.429], [10.461, 5.033, 18.174], [5.003, 2.412, 20.154], [8.49, 5.166, 19.801], [3.257, 0.955, 19.809], [3.29, 6.265, 19.755], [6.869, 7.583, 18.093], [10.245, 0.035, 23.46], [8.493, 4.133, 23.886], [4.992, 4.132, 23.893], [3.182, 10.174, 18.098], [8.496, 1.327, 23.835], [1.496, 9.387, 23.883], [4.988, 7.664, 20.044], [10.253, 2.449, 18.311], [1.531, 7.691, 20.215], [10.244, 9.063, 22.07], [8.493, 9.385, 23.886], [4.994, 6.575, 23.836], [3.246, 5.282, 23.462], [10.241, 1.285, 21.875], [3.246, 0.032, 23.462], [1.491, 6.576, 23.829], [8.54, 10.363, 19.881], [1.49, 1.328, 23.832], [10.221, 1.085, 19.787], [10.268, 6.294, 19.774], [10.282, 7.699, 18.294], [6.744, 0.033, 23.462], [3.247, 3.813, 22.071], [8.493, 2.697, 22.36], [8.515, 2.388, 20.225], [6.74, 3.814, 22.072], [3.246, 1.286, 21.88], [4.995, 9.384, 23.889], [1.453, 3.675, 18.651], [6.739, 6.536, 21.88], [3.223, 4.897, 18.137], [6.742, 9.064, 22.07], [1.448, 2.394, 20.275], [10.244, 6.535, 21.875], [8.493, 7.948, 22.359], [6.743, 5.282, 23.464], [1.531, 8.922, 18.54], [5.0, 5.102, 19.936], [8.476, 8.881, 18.48], [10.341, 10.263, 18.004], [5.01, 8.971, 18.294], [1.497, 4.134, 23.885], [3.246, 6.536, 21.878], [4.998, 1.326, 23.838], [4.966, 8.987, 16.302], [8.496, 6.574, 23.83], [5.024, 3.6, 18.436], [6.718, 6.257, 19.674], [10.245, 3.811, 22.07], [4.994, 7.946, 22.361], [1.496, 2.697, 22.358], [10.245, 5.282, 23.459], [3.062, 7.543, 18.114], [6.786, 1.034, 19.721], [6.786, 10.124, 18.069], [4.993, 2.696, 22.362], [6.743, 1.288, 21.878], [7.57, 6.26, 13.527], [6.632, 4.924, 18.026], [1.463, 10.38, 19.979], [8.889, 9.128, 16.3], [4.924, 3.986, 10.239], [6.823, 2.432, 18.287], [6.862, 9.982, 15.565], [3.372, 0.542, 14.221], [1.617, 3.604, 16.466], [0.683, 2.993, 11.689], [1.819, 5.939, 16.447], [2.493, 1.56, 16.21], [1.792, 7.031, 10.662], [5.044, 5.554, 13.455], [7.765, 10.218, 12.568], [3.603, 8.643, 14.498], [9.065, 2.559, 14.876], [7.529, 5.823, 15.957]]}, "structure_after_r2SCAN": {"cell_angstrom": [10.5, 10.5, 29.0], "elements": "O Si O Si O O O Si O O Si Si O O Si Si O Si O Si O O O O O O Si O O Si Si O Si O O O O O O O O O Si O Si Si Si Si O O O O O O O O Si Si O O O O Si Si O O Si O O O O Si O O Hf O Hf O O O O O O O Hf Hf O Hf O O O O O O O O O O O Hf O Hf O O O Hf Hf O Hf O Hf O O O O Hf O O O O O Hf Hf Hf O Hf O Hf O O O O O Hf Hf O Hf Hf Hf O Hf O Hf O O O O O Ca O Ca O O O La La O La O La Ca Ca", "tags": "100110101110011100010110001110011100100000011001011110001000101100111110121121111111111222122111222222212111222122212121222111112221211222211122111111111111111111", "positions_angstrom": [[6.281, 4.2, 14.98], [8.084, 5.656, 6.535], [2.458, 1.23, 7.731], [4.225, 1.245, 12.927], [4.198, 6.292, 9.875], [4.621, 7.228, 5.44], [2.521, 3.122, 9.766], [8.967, 0.831, 7.119], [3.399, 4.963, 11.824], [6.292, 8.682, 10.859], [1.9, 2.183, 10.956], [7.81, 8.662, 6.736], [7.625, 8.585, 8.369], [8.537, 6.29, 10.807], [3.216, 6.453, 11.241], [6.767, 9.41, 9.479], [8.011, 5.58, 8.163], [2.859, 3.557, 5.702], [8.404, 7.239, 6.208], [10.449, 9.743, 16.172], [5.014, 1.647, 7.177], [3.112, 1.846, 11.917], [9.04, 4.274, 12.487], [6.356, 9.006, 6.104], [0.539, 3.223, 7.899], [4.599, 8.04, 7.903], [6.262, 9.517, 12.286], [9.47, 4.099, 9.9], [3.456, 6.28, 14.919], [5.016, 5.669, 5.854], [3.93, 6.607, 8.329], [7.684, 0.132, 10.017], [1.238, 7.37, 9.171], [6.524, 4.799, 11.606], [9.648, 1.973, 6.17], [4.716, 5.544, 7.432], [1.348, 0.912, 10.127], [10.43, 6.488, 8.887], [6.643, 5.344, 5.77], [5.637, 10.237, 8.693], [2.336, 6.854, 8.087], [2.965, 3.714, 7.313], [6.07, 1.26, 8.324], [5.899, 8.741, 13.622], [7.9, 5.476, 12.122], [10.417, 3.417, 6.381], [4.815, 8.59, 6.374], [8.606, 0.308, 11.297], [9.85, 0.458, 8.414], [9.955, 9.981, 10.929], [7.053, 1.566, 14.955], [4.947, 2.538, 13.609], [3.793, 7.478, 12.318], [3.967, 4.629, 5.107], [7.546, 1.38, 7.677], [0.984, 8.976, 8.979], [5.862, 2.65, 15.031], [3.644, 0.997, 6.589], [3.87, 9.921, 6.159], [9.304, 4.615, 6.15], [5.23, 0.284, 12.108], [1.226, 3.705, 5.398], [9.104, 5.649, 9.416], [9.638, 3.324, 11.315], [8.76, 9.914, 6.331], [3.258, 1.998, 5.342], [0.287, 10.313, 9.558], [8.847, 3.874, 16.259], [5.882, 2.269, 9.52], [10.569, 0.608, 15.336], [8.915, 1.881, 11.535], [2.073, 2.758, 8.266], [1.346, 8.851, 16.07], [3.391, 8.807, 21.909], [8.656, 3.482, 18.188], [8.607, 7.436, 20.018], [1.638, 7.693, 22.195], [3.253, 2.132, 18.239], [5.149, 10.158, 19.699], [1.689, 4.925, 19.96], [4.846, 2.46, 16.288], [10.617, 4.828, 18.029], [5.147, 2.168, 19.992], [8.635, 4.936, 19.643], [3.391, 0.723, 19.655], [3.425, 6.03, 19.594], [7.027, 7.338, 17.912], [10.389, -0.22, 23.298], [8.638, 3.878, 23.724], [5.137, 3.877, 23.731], [3.307, 9.96, 17.954], [8.64, 1.072, 23.673], [1.641, 9.132, 23.721], [5.14, 7.42, 19.885], [10.395, 2.234, 18.155], [1.663, 7.456, 20.051], [10.388, 8.808, 21.908], [8.637, 9.13, 23.724], [5.138, 6.32, 23.674], [3.39, 5.027, 23.3], [10.386, 1.03, 21.713], [3.391, -0.223, 23.3], [1.636, 6.322, 23.666], [8.693, 10.126, 19.712], [1.635, 1.073, 23.67], [10.36, 0.856, 19.625], [10.405, 6.081, 19.613], [10.422, 7.488, 18.121], [6.889, -0.222, 23.3], [3.391, 3.558, 21.909], [8.637, 2.442, 22.198], [8.652, 2.148, 20.059], [6.885, 3.559, 21.91], [3.39, 1.031, 21.718], [5.139, 9.129, 23.727], [1.591, 3.459, 18.525], [6.883, 6.281, 21.718], [3.346, 4.673, 17.991], [6.886, 8.809, 21.908], [1.586, 2.154, 20.117], [10.388, 6.28, 21.713], [8.637, 7.693, 22.197], [6.887, 5.027, 23.302], [1.666, 8.702, 18.393], [5.131, 4.863, 19.789], [8.606, 8.652, 18.316], [10.508, 10.064, 17.833], [5.133, 8.744, 18.16], [1.641, 3.88, 23.723], [3.39, 6.281, 21.716], [5.142, 1.072, 23.676], [5.083, 8.808, 16.186], [8.64, 6.319, 23.668], [5.153, 3.37, 18.289], [6.854, 6.021, 19.519], [10.39, 3.556, 21.908], [5.139, 7.691, 22.199], [1.64, 2.442, 22.196], [10.39, 5.028, 23.297], [3.198, 7.334, 17.972], [6.927, 0.798, 19.558], [6.918, 9.893, 17.926], [5.138, 2.441, 22.2], [6.887, 1.033, 21.716], [7.594, 6.233, 13.497], [6.76, 4.692, 17.894], [1.593, 10.142, 19.834], [9.015, 8.95, 16.142], [4.958, 3.997, 10.203], [6.962, 2.196, 18.123], [6.96, 9.823, 15.446], [3.46, 0.442, 14.095], [1.718, 3.39, 16.307], [0.7, 2.99, 11.676], [1.9, 5.69, 16.283], [2.572, 1.354, 16.099], [1.788, 6.994, 10.654], [5.107, 5.483, 13.423], [7.788, 10.163, 12.543], [3.609, 8.544, 14.464], [9.163, 2.371, 14.754], [7.627, 5.674, 15.891]]}, "run_times": ["melt and quench of 2 cells with the learned potential PET-MAD, 64 runs (162 atoms): 2,109 to 5,651 s each on 4 vCPUs (AMD EPYC, Intel Xeon).", "r²SCAN relaxation, 128 runs (162 atoms): 99 to 1,797 s each on 16 vCPUs (AMD EPYC, Intel Xeon).", "HSE06 single point, 4 runs (162 atoms): 420 to 709 s each on 16 vCPUs (AMD EPYC)."]}